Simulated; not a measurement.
{"material": "amorphous W₇₁Mg₂₉", "family": "amorphous metals", "design": {"base": "W", "second": "Mg", "second_percent": 29, "third": null, "third_percent": 0, "fourth": null, "fourth_percent": 0}, "nominal_atomic_percent": {"Mg": 29.0, "W": 71.0}, "method": "The learned potential PET-MAD-S 1.6 cooled 6 melts of about 100 atoms (starting temperature 3000 to 3300 K) at 33 to 98 K/ps, with its pressure corrected to DFT's, to 45% of their starting temperature, and then to 300 K in a few ps. r²SCAN then relaxed each glass's atoms and volume at 0 K. So fast a quench leaves more disorder than a real glass has, and the composition may really crystallise or unmix. VASP then calculated the cells in r²SCAN at one k-point, without spin. A cell counts as relaxed if no force is over 0.15 eV/Å. A learned potential proposes how the ions follow a strain, and directions in which it slides are pinned. That can leave one cell's modulus a fifth too high. The moduli are Voigt's averages, an upper bound. Neighbours are counted within the mean of their solid-angle shells, and their means are over the atoms. The mean bond length is over all those pairs. The check against measurements used each kind of bond's median instead, and not this mean. The formation energy is from the elements' crystals and molecules, whose runs had their own cutoff and k-meshes, with no correction.", "check_against_measurements": {"summary": "Against measurements on amorphous metals, this method's mean error, and its root-mean-square error in a change, were: density 3% high and 9% (31 cases); Young's modulus 9% low and 17% (58 cases, and 2 with no value). Over amorphous materials of all sorts, they were 1% high and 2% for 50 bond lengths, and 1% high and 13% for 53 coordination numbers. No formation energy or thermal conductivity was compared. Magnetisations were compared almost only for alloys rich in Fe, Co and Ni. The spins start parallel, so a dilute alloy can keep a moment here and really be no ferromagnet, as Co₄₅Y₅₅ did, with 0.12 T.", "properties": {"density": {"bar": "missed, with an error in a change of 9%, against a bar of 5.5% and 80% for predicting no change", "least_change_taken_as_resolved": "10%"}, "Young's modulus": {"bar": "missed, with an error in a change of 17% (20% among films), against a bar of 11% and 81% for predicting no change", "least_change_taken_as_resolved": "22%"}}}, "caution": "Some of these results are doubtful; see the notes after them.", "density_g_per_cm3": {"mean": 12.918, "standard_error": 0.032, "cells": 6}, "youngs_modulus_gpa": null, "mean_coordination": {"mean": 12.5, "standard_error": 0.045, "cells": 6}, "mean_bond_length_angstrom": {"mean": 2.958, "standard_error": 0.002, "cells": 6}, "formation_energy_ev_per_atom": {"mean": 0.482, "standard_error": 0.005, "cells": 6}, "reuss_lower_bound_on_youngs_modulus_gpa": null, "neighbours": {"Mg": {"Mg": {"number": 6.057, "median_distance_angstrom": 3.073}, "W": {"number": 6.121, "median_distance_angstrom": 2.997}}, "W": {"Mg": {"number": 2.5, "median_distance_angstrom": 2.997}, "W": {"number": 10.131, "median_distance_angstrom": 2.861}}}, "notes_on_the_results": {"known_limit": "A later test found that the cells of amorphous W₇₁Mg₂₉ have partly unmixed. On average, W is 91% of the atoms in a cell's richer half and 47% in the other, where a random mix would give about 78% and 64%. The means over the cells may therefore depend on their size, and needn't be a uniform film's.", "why_null": "Values of youngs_modulus_gpa and reuss_lower_bound_on_youngs_modulus_gpa that aren't known to be sound are left out.", "remarks": ["1 of the 6 melts showed Bragg peaks at first, and ended amorphous only when cooled again, faster."]}, "run_times": ["melt and quench on the learned potential PET-MAD-S 1.6, 6 runs (100 atoms): 3,696 to 5,976 s each on 4 vCPUs (Intel Xeon).", "r²SCAN relaxation in VASP, 6 runs (100 atoms): 1,088 to 2,415 s each on 16 vCPUs (AMD EPYC, Intel Xeon).", "r²SCAN elastic constants in VASP, 6 runs (100 atoms): 1,240 to 2,317 s each on 16 vCPUs (AMD EPYC, Intel Xeon)."]}